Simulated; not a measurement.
{"formula": "PdTe2O5", "space_group": "C2/c", "property": "lattice thermal conductivity", "of": {"temperature_K": 600}, "method": {"name": "the phonons' Boltzmann equation with three-phonon, four-phonon and isotope scattering, and wave-like tunnelling between branches, on forces from r²SCAN+rVV10", "program": "The DFT code, phono3py 4.13 and FourPhonon 1.3, with our own scripts for the force constants", "known_error": "Our test against measurement left out runs that failed such a check."}, "notes": ["The crystal is taken as perfectly ordered, and any mixing of its elements on one kind of site, as in a solid solution, would usually lower the conductivity, and greatly if their masses differ widely.", "Wavevectors q are in the reciprocal axes of the conventional cell.", "The values leave out spin–orbit coupling."], "caution": "Some of these results are doubtful; see the notes after them.", "structure": {"cell": {"a": 12.422, "b": 5.406, "c": 7.456, "beta": 111.59}, "sites": [["Pd", "4a", 0, 0, 0], ["Te", "8f", 0.1546, 0.4616, 0.3411], ["O", "4e", 0, 0.5896, 0.25], ["O", "8f", 0.1307, 0.2402, 0.1363], ["O", "8f", 0.1368, 0.2312, 0.5223]], "relaxed_in": "r²SCAN+rVV10", "starting_structure": "a calculated one from the Open Quantum Materials Database"}, "values": {"conductivity_W_per_m_K": null}, "ground_state": {"method": "r²SCAN+rVV10", "program": "dft", "energy_above_hull_meV_per_atom": 72, "magnetic_order": "none"}, "notes_on_the_results": {"notes": ["The conductivity isn't settled, since much of the heat would pass by tunnelling between modes, which this method overestimates in a crystal of weakly bound layers, chains or molecules.", "The solution itself came to 1.53 W/(m K), as a mean over directions. That and the figures below may be far off, and count as no values. The force constants were fitted to the forces in 86 randomly displaced supercells, with Born charges found by perturbation theory with r²SCAN.", "By direction, the solution came to 1.53 W/(m K) along a, 1.46 along b and 1.73 along c, and its principal values are 1.35, 1.46 and 1.77. The lowest lies 19° from the normal to b and c. The lowest isn't settled, since much of it is tunnelling between modes, which this method overestimates across weakly bound layers or chains. The middle principal value, 1.46, may be too high, since 25% of it is tunnelling between modes, which this method overestimates across weakly bound chains or molecules.", "The heat capacity is 2.65 MJ/(m³ K). In displacements as large as classical thermal motion's, the cubic forces are 23% of the harmonic ones. The strongest bonds set that figure, which says little of a loosely held atom. Over all the modes, most of which carry little heat, the phonons' widths are on average 5.5% of their frequencies. Four-phonon collisions make 14% of the scattering of those that carry the heat.", "Half of the heat is carried by phonons below 47 cm⁻¹, and nine tenths below 238, in a spectrum that reaches 808 and whose widest gap runs from 486 to 600. Half is carried by free paths of over 6.6 nm, in modes that hold 1.3% of the heat capacity. Half is carried by phonons that are faster than 1.9 km/s, and half by those that live longer than 3.3 ps. These medians follow whichever modes still carry the heat, so more scattering can raise them.", "By frequency, in steps of 50 cm⁻¹ from zero, the shares of the heat are 54, 21, 7, 5, 3, 2, 1, 1 and 1%, with 5% above 450. By branch, counted from the lowest at each wavevector, the first 6 carry 17, 25, 23, 4, 3 and 2%, and the other 42 together 26%.", "These are the 8 modes with the largest shares of the heat on this mesh of 378 wavevectors, each with its number of equivalent wavevectors, its frequency, speed and lifetime, and their joint share: branch 3 at q = (0, 1/9, 0), ×2, 25 cm⁻¹, 3.5 km/s, 19 ps, 3.1%; branch 3 at q = (0, 1/9, 1/7), ×4, 35 cm⁻¹, 3.5 km/s, 7.7 ps, 2.2%; branch 3 at q = (0, 0, 1/7), ×2, 24 cm⁻¹, 3.4 km/s, 14 ps, 2.0%; branch 3 at q = (1/3, 0, −1/7), ×2, 38 cm⁻¹, 3.6 km/s, 8.4 ps, 1.9%; branch 2 at q = (0, 1/9, 0), ×2, 17 cm⁻¹, 2.5 km/s, 23 ps, 1.9%; branch 3 at q = (1/3, 0, 0), ×2, 35 cm⁻¹, 3.3 km/s, 8.9 ps, 1.7%; branch 2 at q = (1/3, 0, 0), ×2, 22 cm⁻¹, 2.2 km/s, 20 ps, 1.7%; branch 2 at q = (1/3, 1/9, −1/7), ×4, 27 cm⁻¹, 2.2 km/s, 12 ps, 1.6%. The modes nearest Γ also stand for the longer waves that the mesh misses, so their shares, and those of the lowest frequencies, depend on the mesh.", "It would be 14% higher without four-phonon scattering, the same with one isotope of each element, and the same by relaxation times, which treat every collision as resisting the flow. Tunnelling between modes gives 25% of it, or 0.38 W/(m K), which is left out of the shares of the heat above. Our own correction for the longest sound waves, which phono3py's mesh samples poorly, gives 10% of the conductivity. In grains of 100 nm, whose walls scatter every phonon, it is 1.38 W/(m K), or 90% as much. That includes 0.39 W/(m K) of tunnelling, which was calculated again with the walls' scattering added to the modes' widths. Of the heat in those grains, tunnelling aside, half is carried below 53 cm⁻¹ and nine tenths below 266, and the lowest three branches carry 60%. Tunnelling isn't calculated again for the mean values without four-phonon scattering and with one isotope of each element, but is held at 0.38 W/(m K).", "By the fitted force constants, the lowest optical mode at Γ is 71 cm⁻¹, moving the atoms mostly along a, with 79% of its kinetic energy on Te and 21% on O; and the lowest mode of the waves that double the cell, at q = (0, 0, 1/2), is 44 cm⁻¹, moving the atoms mostly along a, with 57% of its kinetic energy on Te, 23% on Pd and 20% on O. A mode can be low because its atoms are heavy, so these shares needn't show which atom is held most loosely.", "At 600 K its phonons are strongly damped. Heat then also shifts their frequencies, which is left out, and can change the value by a third or more.", "A separate calculation of its harmonic spectrum, by frozen waves, found no imaginary mode at its own wavevectors.", "The remaining notes are on the crystal's structure and ground state.", "In our tests on compounds of Rh, Ir, Pd, Pt or Au with oxygen or a halogen, so narrow a gap in r²SCAN+rVV10 was typically 45 to 65% narrower than HSE06's, which may itself be too wide."]}, "run_times": {"this_property": ["Drawing of randomly displaced supercells: 2 s on 4 vCPUs (AMD EPYC).", "r²SCAN+rVV10 single point, 90 runs: from 6 s (48 atoms, 6 k-points) to 45 s (80 atoms, 6 k-points) on 16 vCPUs, summing to 26 min.", "r²SCAN DFPT permittivity and Born charges with their ground state (16 atoms, 120 k-points, further k-points of its own for the field's response): 44 s on 16 vCPUs (AMD EPYC).", "phono3py and FourPhonon, phonon Boltzmann transport with three-phonon scattering and randomly sampled four-phonon processes, after a fit of force constants to given forces (16 atoms, 378 three-phonon q-points): 4.3 min on 16 vCPUs (AMD EPYC).", "Together these used 8.2 vCPU-hours."]}}